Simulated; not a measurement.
{"formula": "NbCoRhZn", "space_group": "F-43m", "property": "magnetocrystalline anisotropy and orbital moments", "method": {"name": "r²SCAN with spin–orbit coupling, in the projected form, by second variation, summed by tetrahedra", "program": "dft", "known_error": "On 20 ferromagnetic metals in our tests, given their measured structures and orders, it had the measured easy direction for 16 and the anisotropy constant within a factor of two for 10, but another order can reverse its sign. r²SCAN has no unique form for spins that can tilt. On 60 random magnets with small cells, in the DFT code but with smearing, older PAW data and coarser k-meshes, the spin–orbit part in its multicollinear form, which we trust less, differed from the projected form's by a median of 21%, and had the other sign for 6. In the projected form, second variation came within 10% of self-consistent runs for 56 of the 58 of those that had both."}, "notes": ["The anisotropy is for 0 K, and includes the dipolar energy. We haven't tested the orbital moments against measurements.", "The remaining notes are on the crystal's structure and ground state.", "r²SCAN puts the magnetic metals Cr, Fe and Co too low in energy beside many of their compounds, so one that has been made can seem unstable, most of all where that element is among its competing phases.", "r²SCAN can give a metal moments that are too large, or that the real one lacks, and can choose the wrong order."], "values": {"anisotropy_constant_MJ_per_m3": -1.13, "anisotropy_energy_meV_per_magnetic_atom": -0.39, "easy_plane_at_right_angles_to": "c", "direction_is_clear_of_the_k_point_error": true, "orbital_moments_μB": {"spins along c": {"Co": 0.054, "Rh": 0.016}, "spins along a": {"Co": 0.051, "Rh": 0.008}}}, "structure": {"cell": {"a": 6.062}, "sites": [["Nb", "4a", 0, 0, 0], ["Co", "4c", 0.25, 0.25, 0.25], ["Rh", "4d", 0.75, 0.75, 0.75], ["Zn", "4b", 0.5, 0.5, 0.5]], "relaxed_in": "r²SCAN", "starting_structure": "a calculated one from the Open Quantum Materials Database"}, "ground_state": {"method": "r²SCAN", "program": "dft", "energy_above_hull_meV_per_atom": 25, "magnetic_order": "antiferromagnetic"}, "notes_on_the_results": {"notes": ["In the calculated order, spins are opposed in 2/3 of the Co–Co pairs at 4.29 Å and in none at 6.06 Å. The real crystal's pattern can be another.", "Spin–orbit coupling is added to the collinear state by second variation. In r²SCAN the spin moments within atomic spheres are Co ±1.55, Rh ±0.15 μB.", "The spins lie in the plane at right angles to c. Along c they cost 0.393 meV per magnetic atom more, so K = −1.13 MJ/m³, to within about 0.08 from the k-points and how they are summed. The order has less symmetry than the crystal, and this is for the domain whose spins are reversed by the shortest step along [011] and kept by that along [110].", "In meV per magnetic atom, the energy along a less that along c is made of −0.364 from spin–orbit coupling in second variation with smearing, −0.020 from removing the smearing and −0.009 from the dipolar fields between the atoms (without a sample's shape). Half the change in each element's spin–orbit energy is Nb −0.060, Co −0.079, Rh −0.242, Zn +0.036. That splits what two elements cause together equally between them, and would add up to the first part if second order were exact.", "Orbital moments are means over a site's atoms, projected on orthogonalised (Löwdin) atomic orbitals, in second variation, and positive where parallel to the atom's spin.", "The dipolar part is summed over the spin density of the run without spin–orbit coupling. It leaves out each atom's field on itself, taking an atom to be all the points that lie nearest to it.", "In its projected form, r²SCAN sees the spin density only along the direction that is being tested, so a tilt of the spins away from that direction has no exchange field.", "The finest k-mesh has 3,456 points. The directions' energies are summed on it by tetrahedra, which have no smearing but converge more slowly with the k-mesh. The density, the spin and orbital moments and the elements' shares have a Gaussian smearing of 0.1 eV. The PAW data and the cutoff, of 561 eV, are the defaults of the DFT code."]}, "run_times": {"this_property": ["r²SCAN single point (8 atoms, 432 k-points, spin-polarised): 58 s on 4 vCPUs (Intel Xeon).", "NumPy and SciPy, dipolar sum over the spin density: 6 s on 4 vCPUs (Intel Xeon).", "r²SCAN single point with force-theorem magnetic anisotropy, continued from the converged state (8 atoms, 432 k-points, 3,456-point k-mesh for the non-self-consistent bands, spin-polarised): 7.7 min on 4 vCPUs (Intel Xeon).", "Together these used 35 vCPU-minutes."]}}